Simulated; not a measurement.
{"formula": "BaIr4In6", "space_group": "I-42m", "property": "Mössbauer parameters", "of": {"nucleus": "193Ir"}, "method": {"name": "r²SCAN", "program": "dft", "known_error": "These runs use's own PAW data, which differ from the ground state's."}, "notes": ["Spin–orbit coupling is left out, which can move the gradients at and beside Ir and In. In our tests it moved some heavy elements' by next to nothing, and Bi's in Bi₂Se₃ by over half."], "structure": {"cell": {"a": 7.054, "c": 9.943}, "sites": [["Ba", "2a", 0, 0, 0], ["Ir", "8i", 0.1604, 0.1604, 0.4205], ["In", "4c", 0, 0.5, 0], ["In", "8i", 0.1868, 0.1868, 0.7067]], "relaxed_in": "r²SCAN", "starting_structure": "a calculated one from the Alexandria database"}, "values": {"sites": {"Ir": {"isomer_shift_mm_per_s": -0.51, "quadrupole_splitting_mm_per_s": 3.06, "Vzz_1e21_V_per_m2": 19.4, "asymmetry": 0.38, "Vzz_axis": "at 75° to its shortest bond (to In)"}}}, "ground_state": {"method": "r²SCAN", "program": "dft", "energy_above_hull_meV_per_atom": 44, "magnetic_order": "none"}, "notes_on_the_results": {"notes": ["The parameters are for atoms at rest. Velocities are for the γ ray of 73 keV. The splitting has the sign of eQVzz, for the ground level's tabulated quadrupole moment Q of +751 mb (Stone, IAEA, INDC(NDS)-0833, 2021).", "By Löwdin's projections in the DFT code, Ir's d orbitals hold 8.18 electrons, and dxy + dx²−y² − (dxz + dyz)/2 − dz² is −0.09, with z along the axis of Vzz. These counts move charge from anions to cations, so they compare only between sites with like neighbours, and to about 0.03 electron. A positive imbalance makes Vzz more positive, but uneven p orbitals, which aren't counted, often outweigh it.", "The isomer shift is against Ir metal, from the density at the nucleus by a straight line that is fitted to the measured shifts of 7 sites. So few sites make the known error itself unsure, and five of them are complex ions, which we calculated in salts of our own choice."]}, "run_times": {"this_property": ["r²SCAN single point with electric field gradients (11 atoms, 9×9×9 k-mesh): 94 s on 4 vCPUs (Intel Xeon).", "r²SCAN single point with electric field gradients on a coarser k-mesh as a check (11 atoms, 7×7×7 k-mesh): 36 s on 4 vCPUs (Intel Xeon).", "r²SCAN single point (11 atoms, 7×7×7 k-mesh): 45 s on 4 vCPUs (AMD EPYC).", "Together these used 12 vCPU-minutes."]}}